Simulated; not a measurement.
{"formula": "ZnInGaO4", "space_group": "R3m", "property": "a dopant's or impurity's charge states, levels and formation energy", "of": {"defect": "Ce on Zn's site"}, "series": ["Guests on Zn's site in ZnInGaO4 (R3m)", "Ce on Zn's site in different crystals"], "results": {"r²SCAN": {"method": {"name": "r²SCAN supercell at one k-point, searched from several starting structures in PBEsol, corrected for its size, and set against HSE06's band edges, with the energies of the states that are stable or nearly so from a larger supercell of 175 atoms", "program": "VASP 6.6.1 for the supercells and the alignment of the band edges, and our DFT code for the host's permittivities, gap in HSE06 and competing phases, with our own scripts for the search, the relaxations and the size correction", "known_error": "Levels of a 4f shell weren't checked against measurement. In r²SCAN, Eu's lay 1.1 and 2.9 eV nearer the valence band, in two crystals, than an empirical model of spectra puts them. Formation energies were checked only for 8 interstitial 3d metals in Si, and were 0.43 eV (16%) from measured ones on average, and mostly too low.", "formation_energies": "They are VASP's, all shifted by under 0.01 eV, which is our DFT code's difference from it on single points at a charge of +2, each with its own elements. That is because VASP's PAW files here are lighter."}, "values": {"host_band_gap_in_HSE06_eV": 3.03, "stable_charges": [2, 1], "further_charges_may_be_stable": true, "transition_levels": [{"charges": "+2/+1", "above_valence_band_eV": null, "below_conduction_band_eV": null}], "formation_energy_with_fermi_level_at_valence_band_top_eV": {"+2": -3.64, "+1": null}, "formation_energy_with_fermi_level_in_mid_gap_eV": null, "growth_for_these_energies": {"favours_the_defect": "most", "chemical_potentials_from_elements_at_0_K_eV": {"Ce": -5.03, "Zn": -0.21}, "in_equilibrium_with": ["the phases into which the crystal would decompose, in its place", "solid InO from Alexandria", "solid ZnO from the Materials Project", "solid In₂O₃ from the Materials Project", "solid CeO₂ from the Materials Project"]}, "unpaired_electrons": {"+2": 0, "+1": 1}}, "bader_charges": {"method": "Bader's partition of r²SCAN's density in our DFT code, on VASP's structures and spins, in units of e. They are usually much smaller than formal charges.", "by_the_cell's_charge": {"+2": {"guest": 2.35, "atom_that_it_replaces": 1.32, "nearest_neighbours": [{"element": "O", "count": 5, "mean_charge": -1.26, "in_the_perfect_crystal": -1.31}]}}}, "second_code": {"method": "Our DFT code repeated the stable states in r²SCAN as single points on VASP's structures and spins, with its own PAW files and its own energies of the elements. It then searched each for a lower electronic state, with the spin free and the atoms held. The structures, the band edges, any change in a larger supercell and any hydrogen-like estimate are taken from the first calculation, so those aren't checked. For a localised carrier only the closed shell at its structure was repeated, since its energy is taken from that.", "search_by_charge": {"+2": "It found no state more than 0.05 eV lower."}}}, "HSE06": {"method": {"name": "HSE06 supercell at one k-point, with the atoms relaxed from where r²SCAN left them after a search in PBEsol, and corrected for its size, with r²SCAN's changes of energy in a larger supercell of 175 atoms", "program": "Our DFT code, after the semilocal runs in VASP 6.6.1, with our own scripts for the search, the relaxations and the size correction", "known_error": "Levels of a 4f shell weren't checked against measurement. In r²SCAN, Eu's lay 1.1 and 2.9 eV nearer the valence band, in two crystals, than an empirical model of spectra puts them."}, "values": {"host_band_gap_eV": 3.06, "stable_charges": [2, 1, 0], "further_charges_may_be_stable": true, "transition_levels": [{"charges": "+2/+1", "above_valence_band_eV": 2.23, "below_conduction_band_eV": 0.83}, {"charges": "+1/0", "above_valence_band_eV": null, "below_conduction_band_eV": null}]}}, "DD-RSH-CAM": {"method": {"name": "DD-RSH-CAM supercell at one k-point, with the atoms relaxed from where r²SCAN left them after a search in PBEsol, and corrected for its size, with r²SCAN's changes of energy in a larger supercell of 175 atoms", "program": "Our DFT code, after the semilocal runs in VASP 6.6.1, with our own scripts for the search, the relaxations and the size correction", "known_error": "Levels of a 4f shell weren't checked against measurement. In r²SCAN, Eu's lay 1.1 and 2.9 eV nearer the valence band, in two crystals, than an empirical model of spectra puts them."}, "values": {"host_band_gap_eV": 4.49, "stable_charges": [2, 1, 0], "further_charges_may_be_stable": true, "transition_levels": [{"charges": "+2/+1", "above_valence_band_eV": 3.36, "below_conduction_band_eV": 1.13}, {"charges": "+1/0", "above_valence_band_eV": null, "below_conduction_band_eV": null}]}}}, "formation_energy_from_the_elements_in_mid_gap": {"about": "The guest comes from its element at 0 K, and any atom that it replaces returns to its own, so no compound limits their chemical potentials. The Fermi level is in the middle of HSE06's gap, and each method has its own lowest charge there. The elements have r²SCAN's structures and magnetic orders in each method, but for weak moments and moves worth under 0.05 eV, and any change that r²SCAN found in a larger supercell is added in each. Unless it's noted otherwise, the r²SCAN and rev-vdW-DF2 values are VASP's, shifted by our DFT code's difference from it on single points in r²SCAN. The HSE06 value comes from the same code and supercells as its levels, with no dispersion forces. The rev-vdW-DF2 value comes from single points in VASP on r²SCAN's structures and spins, at each charge within 0.5 eV of the lowest in r²SCAN. HSE06's and rev-vdW-DF2's formation energies haven't been checked against measurements. HSE06's value rests on elemental Ce, and a hybrid is poorly suited to a metal with partly filled d bands.", "r²SCAN": {"no_value": "It isn't settled in this method."}, "HSE06": {"program": "our DFT code", "charge": 2, "energy_eV": -5.89, "by_charge_with_fermi_level_at_valence_band_top_eV": {"+2": -8.95, "+1": -6.72}}, "rev-vdW-DF2": {"no_value": "It isn't settled in this method."}}, "explaining_quantities": {"about": "These are for the first supercell, and the charges that came out stable, except those whose energy is only an estimate. Each functional relaxes from the last one's structure, and stops once it's predicted to gain under 8 meV more (16 in r²SCAN, after its first step), so distances may be a few hundredths of an Å off its own minimum, or still the last one's. One k-point can split bonds that should be equal, by as much as 6% for a soft centre in a narrow gap, and so a splitting of that size doesn't show a real distortion. A guest's move off its site may be false too. Orbitals are Kohn–Sham ones at the supercell's one k-point, which misses the band edges, and count from that functional's own valence-band top with no correction for the cell's charge, so they aren't transition levels. The nearest atoms needn't all be bonded.", "host_band_edges_on_r²SCAN's_structure_with_the_mean_potentials_aligned": {"r²SCAN": {"valence_band_top_eV": 0.0, "conduction_band_bottom_eV": 1.76}, "HSE06": {"valence_band_top_eV": -0.96, "conduction_band_bottom_eV": 2.07}}, "host_static_permittivity_in_r²SCAN_principal_values": [9.4, 9.4, 13.0], "r²SCAN": {"moments_and_shares": "within VASP's atomic spheres", "nearest_atoms_of_the_replaced_atom_Å": {"O": [1.97, 1.99, 1.99, 1.99]}, "by_charge": {"+2": {"nearest_atoms_Å": {"O": [2.09, 2.12, 2.14, 2.15, 2.45]}, "guest_off_its_site_Å": 0.07, "largest_move_of_a_host_atom_Å": 0.19, "the_cell's_moment_μB": 0, "highest_filled_orbital": {"eV": -0.33, "percent_on_the_guest": 0}, "lowest_empty_orbital": {"eV": 1.46, "percent_on_the_guest": 98}}, "+1": {"is_settled": false, "nearest_atoms_Å": {"O": [2.16, 2.19, 2.21, 2.21, 2.49]}, "guest_off_its_site_Å": 0.07, "largest_move_of_a_host_atom_Å": 0.25, "percent_of_the_trapped_carrier_on_the_guest": 98}}}, "HSE06": {"moments_and_shares": "Hirshfeld's and Voronoi's, in our DFT code", "nearest_atoms_of_the_replaced_atom_Å": {"O": [1.98, 2.0, 2.0, 2.0]}, "by_charge": {"+2": {"nearest_atoms_Å": {"O": [2.08, 2.11, 2.12, 2.12, 2.44]}, "guest_off_its_site_Å": 0.05, "largest_move_of_a_host_atom_Å": 0.16, "the_cell's_moment_μB": 0, "highest_filled_orbital": {"eV": -0.3, "percent_on_the_guest": 0}, "lowest_empty_orbital": {"eV": 3.49, "percent_on_the_guest": 84}}, "+1": {"nearest_atoms_Å": {"O": [2.19, 2.22, 2.23, 2.23, 2.51]}, "guest_off_its_site_Å": 0.07, "largest_move_of_a_host_atom_Å": 0.28, "the_cell's_moment_μB": 1, "moment_on_the_guest_μB": 0.99, "highest_filled_orbital": {"eV": 2.49, "percent_on_the_guest": 95}, "lowest_empty_orbital": {"eV": 4.04, "percent_on_the_guest": 2}}}}, "DD-RSH-CAM": {"moments_and_shares": "Hirshfeld's and Voronoi's, in our DFT code", "nearest_atoms_of_the_replaced_atom_Å": {"O": [1.99, 2.0, 2.0, 2.0]}, "by_charge": {"+2": {"nearest_atoms_Å": {"O": [2.08, 2.09, 2.11, 2.11, 2.44]}, "guest_off_its_site_Å": 0.05, "largest_move_of_a_host_atom_Å": 0.15, "the_cell's_moment_μB": 0, "highest_filled_orbital": {"eV": -0.2, "percent_on_the_guest": 0}, "lowest_empty_orbital": {"eV": 5.41, "percent_on_the_guest": 6}}, "+1": {"nearest_atoms_Å": {"O": [2.2, 2.21, 2.23, 2.23, 2.52]}, "guest_off_its_site_Å": 0.08, "largest_move_of_a_host_atom_Å": 0.29, "the_cell's_moment_μB": 1, "moment_on_the_guest_μB": 0.99, "highest_filled_orbital": {"eV": 1.56, "percent_on_the_guest": 92}, "lowest_empty_orbital": {"eV": 5.52, "percent_on_the_guest": 1}}}}}, "structure": {"host": {"relaxed_in": "r²SCAN", "relaxed_by": "our DFT code", "cell": {"a": 3.311, "c": 25.765}, "sites": [["Zn", "3a", 0, 0, 0], ["In", "3a", 0, 0, 0.2157], ["Ga", "3a", 0, 0, 0.4317], ["O", "3a", 0, 0, 0.0977], ["O", "3a", 0, 0, 0.3553], ["O", "3a", 0, 0, 0.5074], ["O", "3a", 0, 0, 0.9235]], "starting_structure": "a calculated one from the Materials Project"}, "defect_in_r²SCAN": {"supercell_vectors_Å": [[-4.966, -8.601, 0.0], [4.966, -8.601, 0.0], [-1.655, -4.779, 8.588]], "the_16_nearest_atoms_from_the_guest_by_charge_Å": {"+2": [["O", -0.03, 0.02, -2.09], ["O", 1.75, -1.01, 0.65], ["O", -1.78, -1.0, 0.64], ["O", -0.02, 2.05, 0.64], ["O", -0.01, 0.01, 2.45], ["Ga", -1.72, -0.94, 2.66], ["Ga", -0.04, 1.97, 2.66], ["Ga", 1.68, -0.96, 2.71], ["Zn", 1.67, -2.93, 0.05], ["Zn", 3.38, 0.03, 0.05], ["Zn", -1.71, -2.93, 0.05], ["Zn", 1.68, 2.95, 0.05], ["Zn", -3.42, 0.03, 0.04], ["Zn", -1.74, 2.95, 0.04], ["In", 1.67, -0.96, -3.13], ["In", -0.03, 1.98, -3.12]], "+1, not settled": [["O", -0.03, 0.03, -2.15], ["O", 1.81, -1.03, 0.68], ["O", -0.01, 2.1, 0.68], ["O", -1.83, -1.04, 0.68], ["O", -0.01, 0.01, 2.49], ["Ga", -0.03, 1.97, 2.64], ["Ga", -1.72, -0.94, 2.64], ["Ga", 1.69, -0.96, 2.67], ["Zn", 1.68, -2.92, 0.05], ["Zn", 3.38, 0.02, 0.05], ["Zn", -1.71, -2.92, 0.03], ["Zn", 1.68, 2.94, 0.03], ["Zn", -3.4, 0.02, 0.04], ["Zn", -1.71, 2.95, 0.04], ["In", 1.67, -0.95, -3.11], ["In", -1.7, -0.95, -3.13]]}}}, "notes": {"on all the methods": ["Charges from +2 to 0 were calculated, in a supercell of 63 atoms whose images lie 9.9 Å apart. There, at one mean-value k-point, away from Γ, VASP relaxed 15 defect structures with PBEsol, and then, with r²SCAN, the best at each charge that the defect held. A relaxation stops, often at its first step in the second functional, once it is predicted to gain under 4 meV more in the first or 8 meV in the second (16 after its first step), and that gain is counted. One that runs out of steps may have up to 50 meV left. The size correction (after Kumagai and Oba) uses a static permittivity of 9.4 to 13.0 by axis. Of the structures in PBEsol, 4 began from random distortions, at a charge of +2. Where PBEsol left other forms near the best there, the lowest few were relaxed in r²SCAN too. That stage found no clearly lower state that is counted.", "Only the nearest neighbours are listed, so longer bonds may be left out.", "Every value leaves out spin–orbit coupling, which in r²SCAN narrows the host's gap by 0.02 eV (1%).", "The host was relaxed with its symmetry kept. On a coarser k-mesh that both codes took, VASP's gap with the supercell's PAW files differs from our DFT code's in HSE06 by −0.051 eV (−1.7%), and in DD-RSH-CAM by −0.065 eV (−1.5%). The conduction-band bottom is set by our DFT code's gap, so depths below it from VASP's cells would change by as much against VASP's own.", "DD-RSH-CAM's share of exact exchange comes from the electronic permittivity in r²SCAN, and wasn't made self-consistent. Fitted to the screening in the random-phase approximation on r²SCAN's bands, its inverse range is 1.45 Å⁻¹.", "The search can still miss a lower structure. In 91 settled defects of a random sample, twelve further random starting structures at each charge that they held lowered the least energy at some Fermi level by over 0.1 eV in 11, in r²SCAN's first supercell. The median of those falls was 0.4 eV (17% of the gap), and the largest 1.9 eV. Counting unstable charges too, 27 of 424 states fell by over 0.1 eV. This record's values include no such further random structures.", "To scale any error here, 0.1 eV is 3.3% of this crystal's gap in HSE06. The tests and other runs of ours that the methods' notes cite mostly used earlier builds of the programs."], "on r²SCAN": ["Aligned by the mean electrostatic potential, HSE06's valence-band top lies 0.96 eV below r²SCAN's, and its conduction-band bottom 0.32 eV above r²SCAN's, whose gap is 1.76 eV with the supercell's settings. Unless it is said below, a deep level stays put while those edges move, so its depth changes by that edge's shift.", "With r²SCAN, VASP also relaxed the states that are stable or nearly so in a larger supercell, of 175 atoms whose images lie 12.8 Å apart, and corrected them likewise. That changed their energies by −0.10 eV at +2 and −0.09 eV at +1 with the electron trapped. The results include those changes, while the structures and the relaxation that follows a capture are the first cell's. Any other charge takes the change of the nearest one that was repeated without a trapped carrier. Counting from the valence-band top, the first cell alone gave (+2/+1) at 1.47 eV; (+1/0) not settled. Not all of that is settled.", "It isn't known whether the defect can turn negative.", "At a charge of +2, it has 5 O at 2.09 to 2.45 Å, where Zn had 5 O at 1.97 to 2.52 Å. At a charge of +1 the defect has the localised electron. 98% of its orbital is on one Ce. The Ce's 5 bonds to O, of 2.09 to 2.45 Å, lengthen by between 0.04 and 0.07 Å.", "These energies put the crystal 22 meV per atom above its competing phases of other formulas, which is within the functional's error, so it is taken as level with them, which narrows the chemical potentials' range or fixes them.", "The following capture's numbers are only for information, and aren't settled, since the energy of one of its two charges isn't. At a charge of +1 the defect can capture a hole from the valence-band top, which frees 1.48 eV. The atoms then move, by 1.1 amu^½ Å in mass-weighted distance, and give 0.61 eV to phonons, so the emission peaks at 0.87 eV. Of that relaxation, 0.33 eV is the correction for the cell's size, mostly for the ions' polarisation beyond it. The motion and its forces are only those within the cell. By the forces that set off that motion, the phonons' mean energy is 67 meV, and so the Huang–Rhys factor is 9.1. That makes the band 0.48 eV wide at half its height in the cold, and 0.51 eV at 300 K. The two states' parabolas cross 0.31 eV up, which is the classical barrier to capture without light. Any error in HSE06's gap passes into these energies.", "Where Ce has a partly filled d or f shell, its levels are less sure, since r²SCAN misplaces such a shell. Spin–orbit coupling is left out, though it is strong in the f shell of Ce.", "At a charge of +1 the electron settles deeply on Ce, whose empty levels r²SCAN may put far too low, so that charge's energy and levels aren't settled. Whether a charge more negative than +1 is stable isn't known, since that turns on an energy that this method can't give.", "These numbers aren't settled, and are only for information. With the Fermi level at the valence-band top, the formation energy came out at −2.17 eV at a charge of +1 and 0.83 eV or less at 0. A bound isn't a run's energy, but that of the next charge with a weakly bound carrier added. A localised carrier's energy is from an orbital of the distorted cell without it, and moves with its band edge from r²SCAN to HSE06. Counted from the valence-band top, the runs put the level (+2/+1) at 1.48 eV. In mid-gap the formation energy came out at −0.65 eV.", "O₂ is taken as no richer than at 1000 K and 1 bar, and all else is at 0 K. With the Fermi level less than 1.82 eV above the valence-band top its energy is below zero, so it would form until it had pushed the Fermi level back.", "HSE06 often makes so wide a gap too narrow, by a few tenths of an eV or, in the widest, by over 2 eV, so levels may lie further from one edge or both than is given, and one just inside the true gap may be missed. The edges' error also passes into the formation energies of charged states, and of those with a shallow or localised carrier.", "The chemical potentials rest on energies at 0 K in r²SCAN, by our DFT code, of the elements, the host and any competing phases, each relaxed within its symmetry and searched for lower magnetic states in small cells. Those phases were picked from lists of known and predicted crystals by earlier calculations and learned potentials' estimates, so one may have been missed. Unmeasured cells that seem to be only the host with a little of the guest weren't counted.", "The potentials depend on a compound of which our lists have no measured structure. If it isn't really so stable, the defect would usually cost less."], "on HSE06": ["Our DFT code then relaxed the perfect cell and three of the defect's structures in HSE06, on the same lattice. The perfect cell's atoms moved by up to 0.01 Å, which gained 0.02 eV, and the defect's structures were given the same moves beforehand. The valence-band top and the gap of 3.06 eV are HSE06's by our DFT code for the crystal's own cell, whose atoms were relaxed likewise, but on a k-mesh and with its symmetry kept. That widened the gap by 0.03 eV.", "At each structure's end our DFT code searched for a lower electronic state, with the net spin free. The atoms were held in that search, so it can miss a state that is lower only once they have moved. For the states that count it found none more than 0.03 eV lower.", "With r²SCAN, VASP also relaxed the states that are stable or nearly so in a larger supercell, of 175 atoms whose images lie 12.8 Å apart, and corrected them likewise. That changed their energies by −0.10 eV at +2 and −0.09 eV at +1. HSE06 wasn't run in that cell, and its energies at those charges are given the same changes. Any other charge takes the change of the nearest one that was repeated without a trapped carrier. Where its own electron is spread and not trapped, that state takes the change of the one without it.", "It isn't known whether the defect can turn negative.", "Counting from the valence-band top, the study from r²SCAN's energies, in HSE06's gap of 3.03 eV on r²SCAN's structure, has (+2/+1) at 1.48 eV; (+1/0) not settled. That study's energy at a charge of +1 isn't plain r²SCAN's, whose self-interaction tends to spread a carrier. The trapped electron's energy is taken from its orbital, as calculated in the same structure without that carrier. Not all of that study's levels are settled.", "At a charge of +2, it has 5 O at 2.08 to 2.44 Å, where Zn had 5 O at 1.98 to 2.52 Å. At a charge of +1, with one unpaired electron and 97% of the atoms' spin on one Ce, it has 5 O at 2.19 to 2.51 Å, where Zn had 5 O at 1.98 to 2.52 Å.", "The defect's own relaxation in HSE06 gained 0.05 eV at +2 and 0.04 eV at +1. With self-interaction taken out, the study in r²SCAN traps an electron 1.55 eV from the conduction-band bottom, at a charge of +1. Methods can differ by half an eV or more on such a carrier, even on one structure.", "Of that relaxation, 0.35 eV is the correction for the cell's size, mostly for the ions' polarisation beyond it. The motion and its forces are only those within the cell. By the forces that set off that motion, the phonons' mean energy is 69 meV, and so the Huang–Rhys factor is 16. That makes the band 0.65 eV wide at half its height in the cold, and 0.69 eV at 300 K. The two states' parabolas cross 0.29 eV up, which is the classical barrier to capture without light. Any error in HSE06's gap passes into these energies. Stiff modes rule the phonons' mean energy, so the Huang–Rhys factor is a lower bound. This isn't the light of a transition within Ce's own d or f shells, which wasn't calculated. This hybrid's light, as it's calculated here, wasn't checked against measurement.", "Where Ce has a partly filled d or f shell, its levels are less sure, since its starting structures and spins come from semilocal functionals, and a hybrid too can misplace such a shell. Spin–orbit coupling is left out, though it is strong in the f shell of Ce.", "HSE06 often makes so wide a gap too narrow, by a few tenths of an eV or, in the widest, by over 2 eV, so levels may lie further from one edge or both than is given, and one just inside the true gap may be missed."], "on DD-RSH-CAM": ["Our DFT code then relaxed the perfect cell and three of the defect's structures in DD-RSH-CAM, on the same lattice. The perfect cell's atoms moved by up to 0.02 Å, which gained 0.06 eV, and the defect's structures were given the same moves beforehand. The valence-band top and the gap of 4.49 eV are DD-RSH-CAM's by our DFT code for the crystal's own cell, whose atoms were relaxed likewise, but on a k-mesh and with its symmetry kept. That widened the gap by 0.06 eV. DD-RSH-CAM's share of exact exchange falls from 100% at short range to 24% at long range, which is the inverse of the crystal's electronic permittivity, and is half way between at 0.3 Å.", "At each structure's end our DFT code searched for a lower electronic state, with the net spin free. The atoms were held in that search, so it can miss a state that is lower only once they have moved. For the states that count it found none more than 0.03 eV lower.", "With r²SCAN, VASP also relaxed the states that are stable or nearly so in a larger supercell, of 175 atoms whose images lie 12.8 Å apart, and corrected them likewise. That changed their energies by −0.10 eV at +2 and −0.09 eV at +1. DD-RSH-CAM wasn't run in that cell, and its energies at those charges are given the same changes. Any other charge takes the change of the nearest one that was repeated without a trapped carrier. Where its own electron is spread and not trapped, that state takes the change of the one without it.", "It isn't known whether the defect can turn negative.", "Counting from the valence-band top, the study from r²SCAN's energies, in HSE06's gap of 3.0 eV, has (+2/+1) at 1.48 eV; (+1/0) not settled. That puts (+2/+1) 1.55 eV below HSE06's conduction-band bottom. That study's energy at a charge of +1 isn't plain r²SCAN's, whose self-interaction tends to spread a carrier. The trapped electron's energy is taken from its orbital, as calculated in the same structure without that carrier. Not all of that study's levels are settled.", "At a charge of +2, it has 5 O at 2.08 to 2.44 Å, where Zn had 5 O at 1.99 to 2.52 Å. At a charge of +1, with one unpaired electron and 97% of the atoms' spin on one Ce, it has 5 O at 2.20 to 2.52 Å, where Zn had 5 O at 1.99 to 2.52 Å.", "The defect's own relaxation in DD-RSH-CAM gained 0.09 eV at +2 and 0.03 eV at +1. With self-interaction taken out, the study in r²SCAN traps an electron 1.55 eV from the conduction-band bottom, at a charge of +1. Methods can differ by half an eV or more on such a carrier, even on one structure.", "Of that relaxation, 0.36 eV is the correction for the cell's size, mostly for the ions' polarisation beyond it. The motion and its forces are only those within the cell. By the forces that set off that motion, the phonons' mean energy is 72 meV, and so the Huang–Rhys factor is 18. That makes the band 0.72 eV wide at half its height in the cold, and 0.77 eV at 300 K. The two states' parabolas cross 0.80 eV up, which is the classical barrier to capture without light. Any error in DD-RSH-CAM's gap passes into these energies. Stiff modes rule the phonons' mean energy, so the Huang–Rhys factor is a lower bound. This isn't the light of a transition within Ce's own d or f shells, which wasn't calculated. This hybrid's light, as it's calculated here, wasn't checked against measurement.", "Where Ce has a partly filled d or f shell, its levels are less sure, since its starting structures and spins come from semilocal functionals, and a hybrid too can misplace such a shell. Spin–orbit coupling is left out, though it is strong in the f shell of Ce.", "In our tests on oxides of Zn, Cd or main-group metals, DD-RSH-CAM's gap was usually wider than the measured one, in nine of them by 0.7 eV on average. So this gap may be too wide, and levels may lie nearer one edge or both than is given."]}, "run_times": ["HSE06 single point, with a search for lower states, in our DFT code (63 atoms): 171 s on 8 vCPUs (AMD EPYC).", "HSE06 relaxation, with a search for lower states, in our DFT code (63 atoms): 124 s on 8 vCPUs (AMD EPYC).", "HSE06 band edges of the host in our DFT code (7 atoms): 11 s on 16 vCPUs (AMD EPYC).", "HSE06 relaxation of the host's own cell in our DFT code (7 atoms): 36 s on 8 vCPUs (AMD EPYC).", "HSE06 band edges of the host in our DFT code (7 atoms): 19 s on 8 vCPUs (AMD EPYC).", "HSE06 relaxation, with a search for lower states, in our DFT code, 2 runs (63 atoms): 20 to 41 s each on one H100.", "HSE06 relaxation, with a search for lower states, in our DFT code (63 atoms): 46 s on one H200.", "DD-RSH-CAM single point, with a search for lower states, in our DFT code (63 atoms): 296 s on 8 vCPUs (AMD EPYC).", "DD-RSH-CAM relaxation, with a search for lower states, in our DFT code (63 atoms): 214 s on 8 vCPUs (AMD EPYC).", "DD-RSH-CAM band edges of the host in our DFT code (7 atoms): 19 s on 16 vCPUs (AMD EPYC).", "DD-RSH-CAM relaxation of the host's own cell in our DFT code (7 atoms): 60 s on 8 vCPUs (AMD EPYC).", "DD-RSH-CAM band edges of the host in our DFT code (7 atoms): 63 s on 8 vCPUs (Intel Xeon).", "DD-RSH-CAM relaxation, with a search for lower states, in our DFT code, 3 runs (63 atoms): 33 to 105 s each on one H100.", "HSE06 single point, with a search for lower states, in our DFT code (63 atoms): 12 s on one H100.", "DD-RSH-CAM single point, with a search for lower states, in our DFT code (63 atoms): 21 s on one H200.", "HSE06 single point of a reference in our DFT code, 2 runs (1 to 2 atoms): 25 to 28 s each on 8 vCPUs (AMD EPYC).", "r²SCAN single point, with a search for lower states, in our DFT code, 3 runs (63 atoms): 30 to 51 s each on 8 vCPUs (AMD EPYC).", "r²SCAN single point of a reference in our DFT code, 2 runs (1 to 2 atoms): 3 to 6 s each on 8 vCPUs (AMD EPYC)."]}